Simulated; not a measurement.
{"formula": "Pd5Te8Se2", "space_group": "Cm", "property": "orbital make-up of the electronic states", "method": {"name": "r²SCAN+rVV10, with Löwdin's projections of the states", "program": "our DFT code", "known_error": "In our tests on 61 crystals, our DFT code and VASP agreed within 0.05 eV on a centre and 1 point on a share nine times in ten, but another choice of orbitals often changes a share by 10 to 60% of itself, and typically moves a centre by 0.1 eV, or by 0.3 for an early metal's d and 0.7 for a metal's p."}, "notes": ["Our DFT code projects the states on free atoms' orbitals, made orthogonal by Löwdin's method, and our own script averages over energy, so counts and shares are approximate.", "A shell's centre is the mean energy of the middle 80% of its filled states, over all its element's atoms, and its marks are the means around their 10% and 90% points. Its count includes its share of the bonds, so a formally empty shell has one too.", "Energies are from the Fermi level, and states are counted down to −12 eV, or −17 for Te 5s, Te 5p and Se 4p. A shell may have gaps between its marks, so its centre is a mean and needn't be a level. Weight in a distant band can pull a mark far out, and the centre too.", "Densities of states are of both spins, and are converged to about 5%, except beside narrow peaks and in dips. Those at the Fermi level are averaged over about 0.1 eV, so beside a steep edge they take in its tail.", "The rest of the states lies in shells that aren't named, such as most elements' outer s, or in no orbital, as between the atoms. Most metals' empty p shells aren't projected on, so their neighbours' counts and shares take in part of that weight.", "These states are calculated without spin–orbit coupling, which would split Se 4p and Te 5p."], "structure": {"cell": {"a": 34.579, "b": 3.996, "c": 5.109, "beta": 89.47}, "sites": [["Pd", "2a", 0, 0, 0], ["Pd", "2a", 0.1927, 0, 0.0252], ["Pd", "2a", 0.3973, 0, 0.0131], ["Pd", "2a", 0.597, 0, 0.006], ["Pd", "2a", 0.7945, 0, 0.0235], ["Te", "2a", 0.1292, 0, 0.7317], ["Te", "2a", 0.2595, 0, 0.2956], ["Te", "2a", 0.3297, 0, 0.7526], ["Te", "2a", 0.4653, 0, 0.2712], ["Te", "2a", 0.5327, 0, 0.7236], ["Te", "2a", 0.7275, 0, 0.7607], ["Te", "2a", 0.8622, 0, 0.2842], ["Te", "2a", 0.9323, 0, 0.7443], ["Se", "2a", 0.0645, 0, 0.249], ["Se", "2a", 0.66, 0, 0.2676]], "relaxed_in": "r²SCAN+rVV10", "starting_structure": "a calculated one from the Materials Project"}, "values": {"filled_shells": {"Pd 4d": {"electrons_per_atom": 9.1, "centre_eV": -3.84, "lower_mark_eV": -5.5, "upper_mark_eV": -2.2}, "Te 5s": {"electrons_per_atom": 1.9, "centre_eV": -11.71, "lower_mark_eV": -13.0, "upper_mark_eV": -6.5}, "Te 5p": {"electrons_per_atom": 4.1, "centre_eV": -3.54, "lower_mark_eV": -6.0, "upper_mark_eV": -0.9}, "Se 4p": {"electrons_per_atom": 4.4, "centre_eV": -3.4, "lower_mark_eV": -5.8, "upper_mark_eV": -1.0}}, "states_at_the_fermi_level_per_eV_per_atom": 0.43, "mean_states_per_eV_per_atom_in_ranges_from_the_fermi_level": {"−1.5 to 0 eV": 0.46, "−0.3 to 0 eV": 0.35, "0 to 0.3 eV": 0.54, "0 to 1.5 eV": 0.55}, "shares_at_the_fermi_level_percent": {"Te 5p": 55, "Pd 4d": 23, "Se 4p": 13, "Te 5s": 4, "the rest": 5}, "states_at_the_fermi_level_per_eV_per_atom_of_its_element": {"Pd 4d": 0.3, "Te 5s": 0.032, "Te 5p": 0.45, "Se 4p": 0.43}}, "ground_state": {"method": "r²SCAN+rVV10", "program": "our DFT code", "energy_above_hull_meV_per_atom": 5, "magnetic_order": "none"}, "notes_on_the_results": {"notes": ["Within 1.5 eV of the Fermi level the density of states, per eV and atom and averaged over about 0.1 eV, is highest (0.68) at the lower end of that range. Within 1.5 eV of the Fermi level it is lowest (0.33) at −0.25 eV."]}, "run_times": {"this_property": ["Our DFT code, r²SCAN+rVV10 single point with density of states (15 atoms, 567 k-points, 3,757-point k-mesh for the density of states): 17 min on 16 vCPUs (Intel Xeon)."]}}